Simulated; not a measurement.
{"formula": "TiCu5Zn4", "space_group": "P4/mmm", "property": "a calculation that gave no result", "of": {"calculation": "magnetocrystalline anisotropy", "settings": {"functional": "r2SCAN", "self-consistent": false}}, "method": {"name": "magnetocrystalline anisotropy, for the crystal as relaxed in r²SCAN", "program": "dft"}, "notes": ["The remaining notes are on the crystal's structure and ground state.", "r²SCAN can give a metal moments that are too large, or that the real one lacks, and can choose the wrong order."], "caution": "The crystal's structure or ground state is in some doubt; see the notes after the results.", "structure": {"cell": {"a": 2.851, "c": 15.75}, "sites": [["Ti", "1a", 0, 0, 0], ["Cu", "1d", 0.5, 0.5, 0.5], ["Cu", "2h", 0.5, 0.5, 0.1126], ["Cu", "2h", 0.5, 0.5, 0.306], ["Zn", "2g", 0, 0, 0.208], ["Zn", "2g", 0, 0, 0.4031]], "relaxed_in": "r²SCAN", "starting_structure": "a calculated one from the Alexandria database"}, "ground_state": {"method": "r²SCAN", "program": "dft", "energy_above_hull_meV_per_atom": 31, "magnetic_order": "antiferromagnetic", "kind_of_order_is_decided_in_this_method": false}, "notes_on_the_results": {"notes": ["The anisotropy is not settled, since the spins' response to spin–orbit coupling could not be solved.", "The remaining notes are on the crystal's structure and ground state.", "The magnetic order is undecided, since the lowest states are too close to rank with confidence."]}, "run_times": {"this_calculation": ["r²SCAN single point with force-theorem magnetic anisotropy, stopped by an error (20 atoms, 162 k-points, spin-polarised): 63 s on 16 vCPUs (AMD EPYC)."]}}